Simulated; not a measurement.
{"formula": "NaN3", "space_group": "C2/m", "property": "relaxed structure and formation energy", "method": {"name": "r²SCAN", "program": "dft", "known_error": "On compounds other than oxides and halides in our tests, it missed measured formation enthalpies by 0.06 eV per atom and volumes by 1.6% on average. Its competing phases and elements may have used any of our builds. Put on one zero, their energies agreed within 0.13 meV per atom in nine of ten, but about one magnetic run in fifty ended in another state."}, "notes": ["A learned potential took the relaxation's first steps, and DFT finished it. No distortion of lower symmetry was looked for, except any that an order of spins or orbitals brings, so the crystal may be unstable against one.", "The hull is built from a list of measured and predicted phases of these elements, in the same method. Most of those were relaxed by a learned potential and then loosely by DFT, which in a few left the potential's cell as it was.", "A label such as N1 counts that element's sites, in the structure's order.", "The formation energy is relative to bcc Na and N₂ molecules.", "The relaxed crystal is itself among the listed phases, one from the Materials Project.", "r²SCAN makes azides too stable beside N₂. In our tests without dispersion, 11 metal azides all came out below their measured formation enthalpies (Gray and Waddington, 1956, Proc. R. Soc. Lond. A 235, 106), by 0.5 to 1.1 eV for each N₃ group. So an azide can seem stable though the real one would release energy by giving off N₂.", "The gap in r²SCAN is typically 20 to 30% too narrow, by our tests."], "values": {"formation_energy_eV_per_atom": -0.131, "energy_above_hull_meV_per_atom": 0, "cohesive_energy_eV_per_atom": 3.99, "band_gap_eV": 4.49, "gap_is_direct": false, "least_direct_gap_eV": 4.92, "density_g_per_cm3": 1.93, "volume_Å3_per_atom": 13.99, "magnetic_order": "none", "dimensions_of_bonding": 3, "is_polar": false, "nearest_neighbours_Å": {"N–N": 1.17, "Na–N": 2.45}, "neighbours": {"Na": "6 N (2 at 2.45 and 4 at 2.51 Å) [NaN₆ octahedron, angles 87 to 93°; 4 more N at 3.18 Å]", "N1": "2 N at 1.17 Å (180° apart)", "N2": "1 N at 1.17 Å and 3 Na (1 at 2.45 and 2 at 2.51 Å)"}, "shortest_distances_of_other_pairs_Å": {"Na–Na": 3.57}, "lowest_mixture_of_other_formulas": [{"formula": "NaN2", "space_group": "P4/mmm", "share_of_atoms": 0.75, "formation_energy_eV_per_atom": -0.142, "structure_is_from": "OQMD"}, {"formula": "N2", "space_group": "Pa-3", "share_of_atoms": 0.25, "formation_energy_eV_per_atom": -0.016, "structure_is_from": "the Materials Project"}], "energy_above_that_mixture_meV_per_atom": -20}, "measured": ["Measured on NaN3 (hexagonal, R-3m): density 1.846 g/cm³ (293 K).", "Measured on NaN3 (F5_1, trigonal, R-3m): density 1.846 g/cm³.", "Measured on NaN3 (R-3m): formation enthalpy 0.0562 eV/atom (298.15 K).", "Measured on NaN3 (R-3m): formation enthalpy 21.7 kJ/mol, or 0.0562 eV/atom (298.15 K).", "Measured on NaN3 (R-3m): formation enthalpy 0.05625 eV/atom (298 K)."], "structure": {"cell": {"a": 6.126, "b": 3.651, "c": 5.2, "beta": 105.74}, "sites": [["Na", "2a", 0, 0, 0], ["N", "2d", 0, 0.5, 0.5], ["N", "4i", 0.3941, 0, 0.2753]], "relaxed_in": "r²SCAN", "before_relaxation": {"source": "a calculated one from the Materials Project", "space_group": "C2/m", "cell": {"a": 6.336, "b": 3.721, "c": 5.409, "beta": 109.23}, "sites": [["Na", "2a", 0, 0, 0], ["N", "2d", 0, 0.5, 0.5], ["N", "4i", 0.4075, 0, 0.2704]]}}, "notes_on_the_results": {"notes": ["Through its 6 N, Na shares edges with 6 Na.", "Another structure of this formula, a measured one (COD 2310494) in space group R-3m, lies 2 meV per atom above the crystal, which counts as a tie, and its volume is about 3% larger.", "No moments survive from a start with parallel spins.", "The band gap is indirect, from the zone-boundary point k = (0, 0, 0.5) to the zone-boundary point k = (1, 0, −0.5). The least direct gap lies at the zone-boundary point k = (1, 0, −0.5). Here k is in the reciprocal axes of the conventional cell."]}, "run_times": {"relaxation_and_ground_state": ["The learned potential PET-MAD, first guess at the structure, which DFT may not use (4 atoms): 12 s on 4 vCPUs (AMD EPYC).", "r²SCAN single point, 2 runs (4 atoms): 5 s (192 k-points, spin-polarised) and 7 s (672 k-points) on 4 vCPUs (AMD EPYC).", "r²SCAN relaxation (4 atoms, 192 k-points, 8 steps): 10 s on 4 vCPUs (AMD EPYC).", "r²SCAN single point with band energies, 3 runs (4 atoms, 192 k-points): from 4 s (bands at 26 k-points) to 8 s (bands at 297 k-points) on 4 vCPUs (AMD EPYC), summing to 17 s.", "Together these used 3.4 vCPU-minutes."]}}